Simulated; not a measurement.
{"formula": "MgIn2SnO6", "space_group": "R3", "property": "piezoelectric response", "method": {"name": "r²SCAN, from the Berry phases and stresses of strained cells, the Born charges and the vibrations at Γ, at 0 K", "program": "dft", "known_error": "In our tests of r²SCAN on three crystals like wurtzite, d₃₃ was 2 to 20% from the measured one, and a soft crystal's coefficients, or those whose electrons' and atoms' parts largely cancel, can be much further off."}, "notes": ["The coefficients are the independent ones of one domain, in Voigt's notation, with x along a and y in the plane of a and b. e is for a held strain, and d for a free crystal. Both change sign in the inverted crystal.", "The values leave out spin–orbit coupling.", "The remaining notes are on the crystal's structure and ground state.", "The gap in r²SCAN is typically 20 to 30% too narrow, by our tests."], "caution": "Some of these results are doubtful; see the notes after them.", "structure": {"cell": {"a": 5.382, "c": 14.298}, "sites": [["Mg", "3a", 0, 0, 0], ["In", "3a", 0, 0, 0.2148], ["In", "3a", 0, 0, 0.7151], ["Sn", "3a", 0, 0, 0.5041], ["O", "9b", 0.0169, 0.7134, 0.6021], ["O", "9b", 0.0214, 0.3772, 0.7702]], "relaxed_in": "r²SCAN", "starting_structure": "a calculated one from the Alexandria database"}, "values": {"largest_longitudinal_e_C_per_m2": 0.86, "largest_longitudinal_d_pC_per_N": 3.9, "largest_shear_d_pC_per_N": 3.6, "size_of_hydrostatic_d_pC_per_N": 3.5, "largest_longitudinal_g_mV_m_per_N": 32.8, "largest_thickness_coupling_k2_percent": 2.7, "largest_shear_thickness_coupling_k2_percent": 0.7, "largest_clamped_film_e31f_C_per_m2": 0.3, "largest_harvesting_figure_GPa": 0.95, "e_C_per_m2": {"e11": -0.08, "e14": 0.11, "e15": -0.05, "e22": 0.07, "e31": -0.3, "e33": -0.86}, "d_pC_per_N": {"d11": -0.6, "d14": 1.7, "d15": -0.6, "d22": 0.4, "d31": 0.2, "d33": -3.9}, "elastic_constants_GPa": {"C11": 296, "C12": 138, "C13": 98.8, "C33": 232, "C44": 73.5, "C14": 10.5, "C15": -2.8}}, "ground_state": {"method": "r²SCAN", "program": "dft", "energy_above_hull_meV_per_atom": 19, "magnetic_order": "none"}, "notes_on_the_results": {"notes": ["The longitudinal e is largest in size along c, at −0.86 C/m². Of that, +0.10 comes from the electrons with the atoms held, and −0.96 from the atoms' shifts, to which the vibration at 199 cm⁻¹ (58% In, 18% Sn and 14% O, by kinetic energy) gives −0.83.", "A plate's most nearly longitudinal thickness vibration has a coupling k² of up to 2.7%, with the plate's normal along c. Along it, the static permittivity with the cell held is 12.9, and the stiffness against stretching is 232 GPa. A shear thickness vibration's k² is up to 0.7%, with the normal along (x, y, z) = (0.00, 0.65, 0.76). Its motion is along (x, y, z) = (−0.21, 0.71, −0.67), with an e of 0.25 C/m² in size and a stiffness at zero field of 80.2 GPa. The static permittivity along that normal is 11.8.", "In a film that its substrate holds in the plane, the transverse coefficient e₃₁,f, which is the charge on its faces for a stretch in the plane, is up to 0.30 C/m² in size, with the film's normal along (x, y, z) = (0.12, 0.86, 0.49). With that normal, e₃₁,f is −0.30 C/m² for a stretch along (x, y, z) = (0.48, −0.49, 0.73), against −0.07 for one across that. Of the −0.30, −0.04 comes from the electrons with the atoms held, and −0.26 from the atoms' shifts, to which the vibration at 199 cm⁻¹ (58% In, 18% Sn and 14% O, by kinetic energy) gives −0.19. The harvesting figure e₃₁,f²/ε is up to 0.95 GPa, with the normal along (x, y, z) = (0.14, 0.87, 0.46), where the film's relative permittivity is 10.9.", "In size, the largest longitudinal d is 3.9 pC/N, along c. The largest voltage coefficient g of a plate with electrodes on its faces, which is d over the free crystal's permittivity, both along its normal, is 32.8 mV m/N, along c. The largest shear coefficient of any cut is 3.6 pC/N in size, with the field along (x, y, z) = (0.28, 0.58, 0.76), and the shear in a plane that contains the field. The hydrostatic coefficient, which is the polarisation that an equal pressure on all sides gives, is 3.5 pC/N in size. For a field along the polar axis, in whichever sense gives the larger result, the least of the three principal strain coefficients is −0.2 pC/N. That is no further from zero than its error of 0.8 pC/N, so its sign isn't settled."]}, "run_times": {"this_property": ["r²SCAN DFPT Γ-point phonons, permittivity and Born charges with their ground state (10 atoms, 5×5×5 k-mesh, further k-points of its own for the field's response): 22 s on 16 vCPUs (AMD EPYC).", "r²SCAN single point with Berry-phase polarisation, 5 runs (10 atoms, 5×5×5 k-mesh): 7 to 14 s each on 4 vCPUs (AMD EPYC), summing to 61 s.", "Together these used 9.9 vCPU-minutes."]}}